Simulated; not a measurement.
{"material": "RhSi on InGaP₂(001)", "family": "semiconductors under one contact", "design": {"semiconductor": "InGaP2", "face": "(001)", "contact": "RhSi"}, "name": "RhSi on InGaP₂(001)", "semiconductor": "InGaP2", "semiconductor_face": "(001)", "contact": "RhSi", "contact_structure": "FeSi type", "contact_space_group": "P2_13", "spin": "none, so any magnetic order is left out", "terminating_element": null, "segregated_element": null, "method": "Periodic cells of alternating semiconductor and contact, each with two interfaces and its own orientation of the contact, which takes the strain. The learned potential PET-MAD chose each cell's endings and arrangement. Our DFT code then relaxed all but the semiconductor's middle in r²SCAN (PAW, 480 eV). A barrier joins r²SCAN's Fermi level to the bulk's HSE06 band edges through the electrostatic potential in that middle, with spin–orbit coupling in the valence edge. It and the interface energy are means of the cell's two interfaces. The interface energy is against the bulk semiconductor and the strained contact, whose strain energy is the learned potential's, at the chemical potentials given, which are in the middle of any range that is left free, and against the pure element for any added atoms. That with no reservoir has each cell at the potentials that favour it least, of those that the two crystals allow with the difference between the two mixed elements held as given. A relaxation has settled once its forces are under 0.12 eV/Å and the next step promises under 0.03 eV, or once they are under 0.35 eV/Å and two steps have gained under 0.03 eV.", "check_against_measurements": {"summary": "The calculated electron barriers were compared with 84 published values, for cleanly laid metals and a few silicides on 16 semiconductors, and their difference between two semiconductors under one contact was 0.42 eV off (root mean square), or 0.38 eV without two partly finished cases. Diamond, SiC, GaN and ZnO were then set aside, as their barriers had been 0.6 to 1.2 eV off in separate checks of changing the contact, and on the other eleven it was 0.30 eV off, against 0.58 eV for predicting none, with barriers that were 0.16 eV too low on average, and nearly 0.4 eV on ZnS, ZnTe and CdTe. The difference between two contacts on one III–V crystal was worse than predicting none, and so was that between two nitrides or other such compounds on Si or Ge. On Ge, counting a later comparison, six of the seven contacts that were calculated under 0.35 eV measure 0.49 to 0.60. The ordered alloys, InAs, GaSb, AlSb, AlP, BP, BAs, BeTe, CdSe, the polar faces of CdS, compound contacts on any of these but Si and Ge, hole barriers, interface energies and the effect of changing the face are unchecked.", "properties": {"electron barrier": {"bar": "missed, with an error in a change of 0.42 eV, against a bar of 0.40 and 1.50 for predicting no change, once two partly finished cases are counted", "least_change_taken_as_resolved": "0.45 eV"}}, "failed": {"a barrier's change between two contacts on one III–V crystal": "an error in a change of 0.22 eV, against a bar of 0.40 and 0.17 for predicting no change", "a barrier's change between two nitrides or other such compounds on Si or Ge": "an error in a change of 0.36 eV, against a bar of 0.40 and 0.26 for predicting no change"}}, "notes": ["every interface is clean and at 0 K; the search lets the outer 3 to 4 Å of each crystal mix, which for a reactive metal can take up most or all of the contact, as that may be only 11 Å thick", "the search is short and can miss the lowest arrangement, and the barriers have no image lowering or band bending", "the k-mesh is shifted to leave out the zone's centre, so states at a band's very edge aren't sampled; a negative barrier means that the Fermi level lies in the band, and its size is rough", "VASP supplied the band edges' small steps from the k-mesh to the true extrema, and the spin–orbit shift", "the two mixed elements' chemical potentials differ as the energies of formation of InP and GaP do, or as nearly as the contact allows", "InGaP₂ is an ordered crystal, which stands for the alloy with equal parts"], "caution": "Some of these results are doubtful; see the notes after them.", "electron_barrier_eV": 0.89, "hole_barrier_eV": 0.84, "hse06_band_gap_eV": 1.73, "interface_energy_J_per_m2": 1.17, "interface_energy_with_no_reservoir_J_per_m2": 1.55, "values_are": "means over the cells", "cells_without_a_result": 0, "barrier_standard_error_eV": 0.07, "barrier_standard_error_is": "from the 0.14 eV by which such a contact's cells usually scatter", "chemical_potentials_against_the_elements_eV": {"In": -0.35, "Ga": -0.64, "P": -0.35, "Rh": -0.81, "Si": -0.81}, "cells": [{"contact_face": "(110)", "contact_strains_percent": [4.7, -1.3], "area_angstrom2": 96.1, "formula": "Ga24In24P54Rh48Si41", "electron_barrier_eV": 1.08, "hole_barrier_eV": 0.66, "interface_energy_J_per_m2": 1.04, "rough_electron_barriers_at_the_semiconductors_upper_and_lower_faces_from_the_field_in_its_middle_eV": [0.97, 1.18], "k_mesh": [4, 2, 1], "largest_force_eV_per_angstrom": 0.078, "relaxation_settled": true, "thickest_mixed_layer_angstrom": 0.5, "contact_atoms": 89, "contact_atoms_over_3.6_angstrom_from_the_semiconductors": 54, "structure_from_the_learned_potential": {"lattice_angstrom": [[8.004, 0.0, 0.0], [0.0, 12.006, 0.0], [3.532, -2.556, 36.675]], "species": ["Si", "Si", "Si", "Si", "Si", "Si", "Si", "Si", "Si", "Rh", "Rh", "Rh", "Si", "Si", "Si", "Rh", "Rh", "Rh", "Rh", "Rh", "Rh", "Si", "Si", "P", "Rh", "Rh", "Rh", "P", "P", "P", "P", "P", "In", "In", "In", "In", "In", "In", "P", "P", "P", "P", "P", "P", "Ga", "Ga", "Ga", "Ga", "Ga", "Ga", "P", "P", "P", "P", "P", "P", "In", "In", "In", "In", "In", "In", "P", "P", "P", "P", "P", "P", "Ga", "Ga", "Ga", "Ga", "Ga", "Ga", "P", "P", "P", "P", "P", "P", "In", "In", "In", "In", "In", "In", "P", "P", "P", "P", "P", "P", "Ga", "Ga", "Ga", "Ga", "Ga", "Ga", "P", "P", "P", "P", "P", "P", "In", "In", "In", "In", "In", "In", "P", "P", "P", "P", "P", "P", "Ga", "Ga", "Ga", "Ga", "Ga", "Ga", "P", "P", "P", "P", "P", "P", "Si", "Rh", "Rh", "Rh", "Si", "Si", "Rh", "Rh", "Rh", "Rh", "Rh", "Rh", "Si", "Si", "Si", "Rh", "Rh", "Rh", "Si", "Si", "Si", "Si", "Si", "Si", "Rh", "Rh", "Rh", "Si", "Si", "Si", "Rh", "Rh", "Rh", "Rh", "Rh", "Rh", "Rh", "Rh", "Rh", "Si", "Si", "Si", "Si", "Si", "Si", "Si", "Si", "Si", "Si", "Si", "Si", "Rh", "Rh", "Rh", "Rh", "Rh", "Rh", "Rh", "Rh", "Rh", "Rh", "Rh", "Rh"], "cartesian_positions_angstrom": [[3.242, 0.313, -15.756], [0.627, 8.38, -15.671], [5.996, 4.458, -15.693], [0.554, 3.446, -15.196], [5.859, 11.406, -15.136], [3.282, 7.458, -15.121], [3.29, 4.39, -14.76], [0.701, 0.339, -14.658], [6.118, 8.367, -14.534], [2.565, 1.94, -14.108], [8.007, 10.078, -14.054], [5.268, 6.116, -14.055], [4.994, 2.107, -14.054], [2.341, 10.017, -13.745], [7.642, 6.102, -13.762], [1.539, 7.575, -13.366], [6.709, 3.636, -13.361], [1.403, 4.584, -13.352], [4.105, 11.599, -13.354], [6.769, 0.631, -13.362], [4.197, 8.617, -13.214], [6.013, 10.325, -12.594], [0.578, 2.464, -12.592], [3.499, 6.452, -12.533], [3.963, 3.889, -12.483], [6.908, 8.101, -12.155], [1.354, 0.272, -12.12], [3.527, 1.364, -12.022], [5.907, 4.032, -11.25], [1.023, 8.127, -11.223], [2.009, 4.017, -11.157], [7.111, 11.94, -11.165], [1.876, 10.317, -10.136], [6.148, 6.329, -10.128], [6.175, 9.582, -9.892], [6.029, 1.94, -9.806], [1.886, 1.792, -9.775], [1.91, 6.183, -9.74], [3.986, 10.005, -8.55], [4.094, 6.075, -8.458], [3.977, 1.962, -8.321], [0.072, 10.006, -8.265], [7.903, 6.022, -8.24], [7.974, 1.993, -8.176], [-0.029, -0.035, -6.952], [-0.006, 4.037, -6.963], [0.031, 8.011, -6.961], [4.012, 11.945, -7.077], [4.015, 4.057, -7.097], [4.002, 8.031, -7.11], [5.965, -0.015, -5.696], [5.975, 4.001, -5.708], [5.984, 8.025, -5.723], [2.021, 11.986, -5.717], [2.033, 4.016, -5.724], [2.051, 8.007, -5.71], [6.003, 10.005, -4.164], [6.003, 2.001, -4.164], [6.003, 6.003, -4.164], [2.001, 10.005, -4.164], [2.001, 2.001, -4.164], [2.001, 6.003, -4.164], [8.004, 10.005, -2.616], [0.0, 2.001, -2.616], [0.0, 6.003, -2.616], [4.002, 10.005, -2.616], [4.002, 2.001, -2.616], [4.002, 6.003, -2.616], [0.0, 0.0, -1.308], [0.0, 4.002, -1.308], [0.0, 8.004, -1.308], [4.002, 12.006, -1.308], [4.002, 4.002, -1.308], [4.002, 8.004, -1.308], [6.003, 0.0, 0.0], [6.003, 4.002, 0.0], [6.003, 8.004, 0.0], [2.001, 12.006, 0.0], [2.001, 4.002, 0.0], [2.001, 8.004, 0.0], [6.003, 10.005, 1.549], [6.003, 2.001, 1.549], [6.003, 6.003, 1.549], [2.001, 10.005, 1.549], [2.001, 2.001, 1.549], [2.001, 6.003, 1.549], [8.004, 10.005, 3.098], [0.0, 2.001, 3.098], [0.0, 6.003, 3.098], [4.002, 10.005, 3.098], [4.002, 2.001, 3.098], [4.002, 6.003, 3.098], [0.0, 0.0, 4.406], [0.0, 4.002, 4.406], [0.0, 8.004, 4.406], [4.002, 12.006, 4.406], [4.002, 4.002, 4.406], [4.002, 8.004, 4.406], [6.002, -0.032, 5.692], [6.017, 4.017, 5.704], [5.999, 8.015, 5.747], [2.003, 11.946, 5.704], [1.997, 4.002, 5.7], [1.996, 8.043, 5.724], [6.057, 1.984, 7.194], [2.056, 1.959, 7.188], [1.968, 6.024, 7.227], [6.077, 5.994, 7.294], [5.899, 10.033, 7.317], [1.966, 10.006, 7.361], [3.989, 6.071, 8.723], [4.06, 2.032, 8.708], [0.062, 1.855, 8.732], [7.899, 9.939, 8.873], [0.065, 5.927, 8.889], [3.937, 10.153, 8.988], [4.057, 4.069, 9.958], [0.274, 3.781, 10.071], [3.987, 8.015, 10.101], [7.887, 11.949, 10.135], [7.838, 7.966, 10.239], [3.932, 0.266, 10.322], [6.162, 3.991, 11.14], [1.942, 8.007, 11.377], [2.309, 3.486, 11.428], [5.852, 7.576, 11.546], [5.956, 0.157, 11.612], [1.356, 11.957, 12.051], [5.518, 2.232, 12.35], [3.078, 1.513, 12.507], [0.966, 9.754, 12.735], [6.147, 5.623, 12.759], [3.239, 9.461, 12.877], [0.435, 5.678, 13.033], [4.827, 11.062, 13.478], [2.261, 7.157, 13.53], [7.558, 0.129, 13.566], [7.424, 3.134, 13.584], [2.084, 4.158, 13.629], [4.999, 8.118, 13.64], [4.075, 5.793, 14.156], [6.799, 9.846, 14.158], [1.327, 1.908, 14.29], [4.773, 3.441, 14.308], [7.612, 7.524, 14.445], [2.184, 11.629, 14.412], [4.094, 0.994, 14.746], [1.411, 8.945, 14.969], [6.646, 4.872, 15.024], [6.713, 1.771, 15.321], [1.439, 5.911, 15.44], [4.157, 9.878, 15.426], [6.122, 11.5, 16.01], [0.764, 3.585, 16.073], [3.492, 7.531, 16.009], [5.841, 7.605, 16.014], [3.112, 3.553, 15.989], [0.462, 11.601, 16.01], [4.863, 5.013, 16.772], [7.572, 9.067, 16.843], [2.191, 1.095, 16.824], [4.837, 2.025, 16.816], [7.517, 6.095, 16.923], [2.212, 10.102, 16.867], [7.507, 1.488, 17.614], [2.212, 5.545, 17.673], [4.877, 9.479, 17.663], [6.784, 3.825, 17.661], [1.48, 7.863, 17.687], [4.106, 11.846, 17.633], [1.416, 2.897, 18.275], [4.119, 6.87, 18.253], [6.758, 10.882, 18.257], [4.074, 3.898, 18.71], [6.74, 7.836, 18.696], [1.374, 11.891, 18.672], [5.817, 1.583, 19.289], [0.475, 5.604, 19.346], [3.153, 9.576, 19.33], [3.465, 1.603, 19.279], [6.093, 5.523, 19.309], [0.796, 9.577, 19.325], [2.205, 7.083, 20.128], [4.876, 11.093, 20.041], [7.576, 3.09, 20.047], [2.2, 4.127, 20.202], [4.845, 8.073, 20.188], [7.503, 0.082, 20.2], [4.875, 3.497, 20.947], [7.499, 7.461, 20.925], [2.191, 11.563, 20.886]]}, "structure_relaxed_in_r2scan": {"lattice_angstrom": [[8.004, 0.0, 0.0], [0.0, 12.006, 0.0], [3.412, -2.487, 36.655]], "species": ["Si", "Si", "Si", "Si", "Si", "Si", "Si", "Si", "Si", "Rh", "Rh", "Rh", "Si", "Si", "Si", "Rh", "Rh", "Rh", "Rh", "Rh", "Rh", "Si", "Si", "P", "Rh", "Rh", "Rh", "P", "P", "P", "P", "P", "In", "In", "In", "In", "In", "In", "P", "P", "P", "P", "P", "P", "Ga", "Ga", "Ga", "Ga", "Ga", "Ga", "P", "P", "P", "P", "P", "P", "In", "In", "In", "In", "In", "In", "P", "P", "P", "P", "P", "P", "Ga", "Ga", "Ga", "Ga", "Ga", "Ga", "P", "P", "P", "P", "P", "P", "In", "In", "In", "In", "In", "In", "P", "P", "P", "P", "P", "P", "Ga", "Ga", "Ga", "Ga", "Ga", "Ga", "P", "P", "P", "P", "P", "P", "In", "In", "In", "In", "In", "In", "P", "P", "P", "P", "P", "P", "Ga", "Ga", "Ga", "Ga", "Ga", "Ga", "P", "P", "P", "P", "P", "P", "Si", "Rh", "Rh", "Rh", "Si", "Si", "Rh", "Rh", "Rh", "Rh", "Rh", "Rh", "Si", "Si", "Si", "Rh", "Rh", "Rh", "Si", "Si", "Si", "Si", "Si", "Si", "Rh", "Rh", "Rh", "Si", "Si", "Si", "Rh", "Rh", "Rh", "Rh", "Rh", "Rh", "Rh", "Rh", "Rh", "Si", "Si", "Si", "Si", "Si", "Si", "Si", "Si", "Si", "Si", "Si", "Si", "Rh", "Rh", "Rh", "Rh", "Rh", "Rh", "Rh", "Rh", "Rh", "Rh", "Rh", "Rh"], "cartesian_positions_angstrom": [[3.328, 0.267, -15.757], [0.677, 8.314, -15.714], [6.021, 4.371, -15.726], [0.642, 3.372, -15.217], [5.954, 11.329, -15.17], [3.364, 7.4, -15.162], [3.368, 4.411, -14.775], [0.704, 0.368, -14.702], [6.145, 8.365, -14.61], [2.632, 1.839, -14.018], [7.989, 10.026, -14.093], [5.305, 6.091, -14.129], [5.045, 2.104, -14.079], [2.387, 9.901, -13.959], [7.694, 6.043, -13.884], [1.573, 7.547, -13.432], [6.754, 3.59, -13.417], [1.44, 4.514, -13.354], [4.102, 11.469, -13.439], [6.77, 0.554, -13.345], [4.241, 8.525, -13.2], [6.028, 10.25, -12.606], [0.607, 2.428, -12.588], [3.558, 6.38, -12.577], [3.996, 4.039, -12.472], [6.937, 8.06, -12.168], [1.259, 0.242, -12.072], [3.511, 1.063, -11.957], [5.943, 4.036, -11.289], [1.041, 8.151, -11.276], [2.098, 4.031, -11.143], [7.083, 11.895, -11.142], [1.898, 10.32, -10.112], [6.157, 6.333, -10.131], [6.204, 9.534, -9.884], [5.959, 1.93, -9.836], [1.851, 1.789, -9.798], [1.904, 6.212, -9.744], [4.011, 10.009, -8.561], [4.094, 6.083, -8.466], [3.937, 1.954, -8.326], [0.092, 9.99, -8.26], [7.908, 6.02, -8.241], [7.923, 1.994, -8.211], [-0.039, -0.032, -6.966], [-0.022, 4.025, -6.973], [0.032, 8.004, -6.951], [4.005, 11.941, -7.074], [3.998, 4.054, -7.105], [4.003, 8.036, -7.109], [5.962, -0.012, -5.701], [5.961, 4.003, -5.715], [5.985, 8.027, -5.722], [2.008, 11.99, -5.723], [2.016, 4.016, -5.731], [2.051, 8.006, -5.707], [6.003, 10.005, -4.164], [6.003, 2.001, -4.164], [6.003, 6.003, -4.164], [2.001, 10.005, -4.164], [2.001, 2.001, -4.164], [2.001, 6.003, -4.164], [8.004, 10.005, -2.616], [0.0, 2.001, -2.616], [0.0, 6.003, -2.616], [4.002, 10.005, -2.616], [4.002, 2.001, -2.616], [4.002, 6.003, -2.616], [0.0, 0.0, -1.308], [0.0, 4.002, -1.308], [0.0, 8.004, -1.308], [4.002, 12.006, -1.308], [4.002, 4.002, -1.308], [4.002, 8.004, -1.308], [6.003, 0.0, 0.0], [6.003, 4.002, 0.0], [6.003, 8.004, 0.0], [2.001, 12.006, 0.0], [2.001, 4.002, 0.0], [2.001, 8.004, 0.0], [6.003, 10.005, 1.549], [6.003, 2.001, 1.549], [6.003, 6.003, 1.549], [2.001, 10.005, 1.549], [2.001, 2.001, 1.549], [2.001, 6.003, 1.549], [8.004, 10.005, 3.098], [0.0, 2.001, 3.098], [0.0, 6.003, 3.098], [4.002, 10.005, 3.098], [4.002, 2.001, 3.098], [4.002, 6.003, 3.098], [0.0, 0.0, 4.406], [0.0, 4.002, 4.406], [0.0, 8.004, 4.406], [4.002, 12.006, 4.406], [4.002, 4.002, 4.406], [4.002, 8.004, 4.406], [6.001, -0.022, 5.701], [6.017, 4.013, 5.709], [6.0, 8.024, 5.752], [2.003, 11.948, 5.709], [1.995, 4.003, 5.712], [1.995, 8.055, 5.732], [6.051, 1.986, 7.214], [2.054, 1.955, 7.197], [1.963, 6.034, 7.228], [6.086, 5.995, 7.286], [5.896, 10.042, 7.326], [1.977, 10.016, 7.379], [3.998, 6.09, 8.71], [4.05, 2.039, 8.729], [0.063, 1.863, 8.751], [7.9, 9.963, 8.886], [0.064, 5.945, 8.9], [3.948, 10.164, 9.015], [4.027, 4.098, 9.947], [0.266, 3.796, 10.082], [4.018, 8.014, 10.115], [7.898, 11.965, 10.175], [7.863, 7.989, 10.245], [3.942, 0.28, 10.368], [6.124, 3.987, 11.117], [1.958, 7.989, 11.375], [2.307, 3.469, 11.438], [5.887, 7.582, 11.575], [5.998, 0.201, 11.71], [1.312, 11.89, 12.126], [5.484, 2.27, 12.361], [3.02, 1.483, 12.527], [0.944, 9.669, 12.739], [6.125, 5.615, 12.757], [3.232, 9.459, 12.893], [0.42, 5.604, 13.072], [4.846, 11.013, 13.469], [2.266, 7.12, 13.529], [7.584, 0.091, 13.677], [7.437, 3.153, 13.621], [2.101, 4.106, 13.669], [5.001, 8.085, 13.674], [4.098, 5.76, 14.243], [6.81, 9.793, 14.234], [1.327, 1.858, 14.349], [4.811, 3.349, 14.355], [7.624, 7.406, 14.484], [2.217, 11.509, 14.426], [4.102, 0.941, 14.786], [1.455, 8.93, 14.985], [6.706, 4.926, 15.042], [6.66, 1.765, 15.329], [1.432, 5.897, 15.466], [4.116, 9.881, 15.438], [6.01, 11.519, 16.02], [0.702, 3.601, 16.074], [3.418, 7.541, 16.013], [5.825, 7.564, 16.033], [3.107, 3.552, 16.016], [0.44, 11.569, 16.022], [4.908, 5.094, 16.674], [7.601, 9.152, 16.712], [2.224, 1.165, 16.705], [4.877, 2.113, 16.951], [7.569, 6.178, 17.038], [2.239, 10.168, 16.981], [7.548, 1.37, 17.606], [2.265, 5.426, 17.671], [4.912, 9.367, 17.668], [6.765, 3.82, 17.637], [1.454, 7.857, 17.667], [4.085, 11.847, 17.626], [1.419, 2.92, 18.254], [4.119, 6.902, 18.257], [6.753, 10.924, 18.246], [4.062, 3.908, 18.673], [6.742, 7.906, 18.677], [1.37, 11.929, 18.655], [5.775, 1.582, 19.27], [0.457, 5.595, 19.317], [3.117, 9.585, 19.31], [3.318, 1.603, 19.27], [5.977, 5.55, 19.279], [0.658, 9.607, 19.305], [2.236, 7.184, 19.959], [4.899, 11.176, 19.936], [7.58, 3.161, 19.911], [2.22, 4.204, 20.254], [4.88, 8.166, 20.271], [7.519, 0.179, 20.283], [4.891, 3.429, 20.907], [7.536, 7.349, 20.886], [2.211, 11.468, 20.878]]}}, {"contact_face": "(110)", "contact_strains_percent": [4.7, -1.3], "area_angstrom2": 96.1, "formula": "Ga24In25P52Rh57Si50", "electron_barrier_eV": 0.8, "hole_barrier_eV": 0.94, "interface_energy_J_per_m2": 1.17, "rough_electron_barriers_at_the_semiconductors_upper_and_lower_faces_from_the_field_in_its_middle_eV": [0.94, 0.66], "k_mesh": [4, 2, 1], "largest_force_eV_per_angstrom": 0.114, "relaxation_settled": true, "thickest_mixed_layer_angstrom": 0.2, "contact_atoms": 107, "contact_atoms_over_3.6_angstrom_from_the_semiconductors": 73, "structure_from_the_learned_potential": {"lattice_angstrom": [[8.004, 0.0, 0.0], [0.0, 12.006, 0.0], [3.925, -1.246, 38.91]], "species": ["Si", "Si", "Si", "Si", "Si", "Si", "Rh", "Rh", "Si", "Si", "Si", "Rh", "Rh", "Rh", "Rh", "Rh", "Rh", "Rh", "Si", "Si", "Rh", "Si", "Rh", "Rh", "P", "P", "P", "P", "In", "In", "In", "In", "In", "In", "P", "P", "P", "P", "P", "P", "Ga", "Ga", "Ga", "Ga", "Ga", "Ga", "P", "P", "P", "P", "P", "P", "In", "In", "In", "In", "In", "In", "P", "P", "P", "P", "P", "P", "Ga", "Ga", "Ga", "Ga", "Ga", "Ga", "P", "P", "P", "P", "P", "P", "In", "In", "In", "In", "In", "In", "P", "P", "P", "P", "P", "P", "Ga", "Ga", "Ga", "Ga", "Ga", "Ga", "P", "P", "P", "P", "P", "P", "In", "In", "In", "In", "In", "In", "P", "P", "P", "P", "P", "P", "Ga", "Ga", "Ga", "Ga", "Ga", "Ga", "P", "P", "P", "P", "P", "P", "Rh", "Rh", "Rh", "In", "Rh", "Rh", "Si", "Rh", "Si", "Rh", "Rh", "Rh", "Si", "Si", "Si", "Si", "Si", "Si", "Si", "Rh", "Si", "Rh", "Si", "Rh", "Rh", "Rh", "Rh", "Rh", "Rh", "Rh", "Rh", "Rh", "Rh", "Si", "Si", "Si", "Si", "Si", "Si", "Si", "Si", "Si", "Si", "Si", "Si", "Rh", "Rh", "Rh", "Rh", "Rh", "Rh", "Rh", "Rh", "Rh", "Rh", "Rh", "Rh", "Si", "Si", "Si", "Si", "Si", "Si", "Si", "Si", "Si", "Si", "Si", "Si", "Rh", "Rh", "Rh", "Rh", "Rh", "Rh", "Rh", "Rh", "Rh", "Rh", "Rh", "Rh", "Si", "Si", "Si"], "cartesian_positions_angstrom": [[6.558, 1.879, -14.922], [1.272, 9.806, -14.888], [3.891, 5.83, -14.857], [1.273, 0.845, -14.538], [3.958, 8.749, -14.449], [6.58, 4.814, -14.444], [0.434, 3.387, -13.912], [5.769, 7.256, -13.856], [6.664, 9.821, -13.896], [1.235, 5.83, -13.772], [3.912, 1.828, -13.715], [3.13, 11.439, -13.706], [5.825, 0.087, -13.314], [0.401, 8.135, -13.197], [3.078, 4.129, -13.172], [0.504, 11.101, -13.103], [5.79, 3.024, -12.88], [3.105, 7.013, -12.819], [7.564, 1.442, -12.497], [4.911, 5.379, -12.373], [4.836, 9.473, -12.366], [2.295, 9.336, -12.339], [1.866, 1.655, -12.299], [7.329, 5.484, -12.268], [6.62, 7.895, -11.744], [1.285, 3.983, -11.691], [2.797, 11.831, -11.322], [5.005, 11.677, -11.234], [2.215, 6.32, -10.277], [5.848, 2.18, -10.214], [5.91, 9.74, -9.766], [6.15, 5.894, -9.816], [2.029, 9.785, -9.771], [1.887, 2.132, -9.689], [4.031, 5.996, -8.405], [0.237, 6.05, -8.423], [4.021, 2.055, -8.367], [7.779, 2.051, -8.387], [7.965, 10.016, -8.344], [3.972, 9.921, -8.17], [-0.073, 0.061, -7.052], [0.036, 4.049, -7.06], [0.033, 7.976, -7.033], [3.974, 12.032, -7.026], [4.032, 4.03, -7.029], [4.026, 7.914, -6.95], [5.966, 0.004, -5.718], [6.037, 4.023, -5.735], [6.048, 7.985, -5.71], [1.951, 12.019, -5.752], [2.026, 3.999, -5.732], [2.009, 7.99, -5.698], [6.003, 10.005, -4.164], [6.003, 2.001, -4.164], [6.003, 6.003, -4.164], [2.001, 10.005, -4.164], [2.001, 2.001, -4.164], [2.001, 6.003, -4.164], [8.004, 10.005, -2.616], [0.0, 2.001, -2.616], [0.0, 6.003, -2.616], [4.002, 10.005, -2.616], [4.002, 2.001, -2.616], [4.002, 6.003, -2.616], [0.0, 0.0, -1.308], [0.0, 4.002, -1.308], [0.0, 8.004, -1.308], [4.002, 12.006, -1.308], [4.002, 4.002, -1.308], [4.002, 8.004, -1.308], [6.003, 0.0, 0.0], [6.003, 4.002, 0.0], [6.003, 8.004, 0.0], [2.001, 12.006, 0.0], [2.001, 4.002, 0.0], [2.001, 8.004, 0.0], [6.003, 10.005, 1.549], [6.003, 2.001, 1.549], [6.003, 6.003, 1.549], [2.001, 10.005, 1.549], [2.001, 2.001, 1.549], [2.001, 6.003, 1.549], [8.004, 10.005, 3.098], [0.0, 2.001, 3.098], [0.0, 6.003, 3.098], [4.002, 10.005, 3.098], [4.002, 2.001, 3.098], [4.002, 6.003, 3.098], [0.0, 0.0, 4.406], [0.0, 4.002, 4.406], [0.0, 8.004, 4.406], [4.002, 12.006, 4.406], [4.002, 4.002, 4.406], [4.002, 8.004, 4.406], [6.003, 0.012, 5.687], [6.013, 4.025, 5.704], [5.998, 7.985, 5.714], [2.007, 12.018, 5.743], [2.001, 3.947, 5.715], [1.995, 7.989, 5.713], [5.883, 10.014, 7.216], [1.968, 5.959, 7.227], [6.144, 2.019, 7.23], [2.001, 9.989, 7.268], [5.997, 5.999, 7.295], [1.994, 1.998, 7.364], [7.911, 10.171, 8.68], [4.15, 1.893, 8.736], [3.948, 5.938, 8.808], [0.015, 5.999, 8.853], [3.965, 9.828, 8.89], [-0.004, 2.182, 8.97], [7.888, 8.149, 9.815], [4.174, 3.88, 9.986], [4.077, 11.912, 10.079], [7.937, 0.094, 10.163], [3.855, 7.813, 10.331], [0.125, 4.204, 10.548], [2.049, 0.221, 11.291], [1.644, 8.607, 11.326], [2.32, 3.652, 11.413], [6.0, 11.628, 11.482], [6.814, 7.765, 11.865], [5.38, 4.468, 12.008], [4.769, 6.937, 12.554], [7.077, 2.925, 12.68], [1.983, 10.399, 12.731], [2.079, 6.371, 12.643], [7.28, 5.684, 12.812], [6.108, 9.723, 12.864], [3.916, 9.099, 12.905], [1.849, 1.982, 12.9], [3.417, 0.272, 13.435], [3.407, 4.262, 13.459], [0.446, 8.232, 13.537], [5.728, 0.43, 13.598], [0.845, 4.077, 13.767], [5.188, 2.697, 14.056], [7.912, 10.549, 14.17], [7.86, 1.475, 14.415], [5.173, 5.752, 14.597], [2.349, 9.397, 14.789], [5.277, 10.546, 15.13], [1.704, 0.061, 15.08], [7.806, 6.57, 15.148], [4.403, 8.24, 15.15], [2.549, 2.507, 15.168], [7.034, 4.223, 15.313], [7.112, 8.859, 15.976], [1.726, 4.721, 15.968], [4.381, 0.789, 16.02], [1.674, 7.713, 16.201], [4.374, 3.836, 16.056], [7.056, 11.83, 16.121], [3.166, 10.217, 16.844], [5.82, 6.339, 16.848], [0.527, 2.195, 16.744], [0.792, 10.304, 16.861], [3.443, 6.243, 16.706], [6.137, 2.29, 16.768], [7.879, 4.524, 17.486], [2.477, 0.565, 17.383], [5.205, 8.624, 17.416], [7.857, 7.553, 17.868], [2.518, 3.607, 17.893], [5.18, 11.583, 17.876], [2.499, 8.487, 18.482], [5.127, 4.594, 18.436], [7.817, 0.545, 18.451], [1.741, 6.111, 18.527], [4.442, 2.282, 18.486], [7.062, 10.204, 18.533], [4.409, 6.802, 19.257], [7.124, 2.774, 19.244], [1.744, 10.778, 19.249], [7.046, 5.776, 19.368], [1.752, 1.764, 19.297], [4.395, 9.781, 19.373], [0.509, 8.228, 20.126], [3.178, 4.239, 20.148], [5.819, 0.269, 20.098], [6.144, 8.274, 20.11], [0.804, 4.271, 20.121], [3.455, 0.284, 20.097], [5.199, 2.61, 20.738], [7.872, 10.569, 20.757], [2.534, 6.561, 20.752], [5.187, 5.602, 21.178], [7.82, 1.583, 21.183], [2.517, 9.522, 21.129], [7.844, 6.519, 21.771], [2.505, 2.54, 21.764], [5.133, 10.55, 21.733], [7.057, 4.165, 21.788], [1.695, 0.227, 21.746], [4.432, 8.16, 21.787], [1.727, 4.782, 22.514], [4.388, 0.854, 22.471], [7.116, 8.799, 22.587], [4.386, 3.831, 22.686], [7.027, 11.762, 22.662], [1.756, 7.744, 22.684], [5.916, 6.243, 23.425], [0.517, 2.224, 23.43], [3.175, 10.266, 23.282], [3.493, 6.237, 23.41], [6.136, 2.299, 23.397], [0.786, 10.323, 23.407]]}, "structure_relaxed_in_r2scan": {"lattice_angstrom": [[8.004, 0.0, 0.0], [0.0, 12.006, 0.0], [3.901, -1.207, 38.872]], "species": ["Si", "Si", "Si", "Si", "Si", "Si", "Rh", "Rh", "Si", "Si", "Si", "Rh", "Rh", "Rh", "Rh", "Rh", "Rh", "Rh", "Si", "Si", "Rh", "Si", "Rh", "Rh", "P", "P", "P", "P", "In", "In", "In", "In", "In", "In", "P", "P", "P", "P", "P", "P", "Ga", "Ga", "Ga", "Ga", "Ga", "Ga", "P", "P", "P", "P", "P", "P", "In", "In", "In", "In", "In", "In", "P", "P", "P", "P", "P", "P", "Ga", "Ga", "Ga", "Ga", "Ga", "Ga", "P", "P", "P", "P", "P", "P", "In", "In", "In", "In", "In", "In", "P", "P", "P", "P", "P", "P", "Ga", "Ga", "Ga", "Ga", "Ga", "Ga", "P", "P", "P", "P", "P", "P", "In", "In", "In", "In", "In", "In", "P", "P", "P", "P", "P", "P", "Ga", "Ga", "Ga", "Ga", "Ga", "Ga", "P", "P", "P", "P", "P", "P", "Rh", "Rh", "Rh", "In", "Rh", "Rh", "Si", "Rh", "Si", "Rh", "Rh", "Rh", "Si", "Si", "Si", "Si", "Si", "Si", "Si", "Rh", "Si", "Rh", "Si", "Rh", "Rh", "Rh", "Rh", "Rh", "Rh", "Rh", "Rh", "Rh", "Rh", "Si", "Si", "Si", "Si", "Si", "Si", "Si", "Si", "Si", "Si", "Si", "Si", "Rh", "Rh", "Rh", "Rh", "Rh", "Rh", "Rh", "Rh", "Rh", "Rh", "Rh", "Rh", "Si", "Si", "Si", "Si", "Si", "Si", "Si", "Si", "Si", "Si", "Si", "Si", "Rh", "Rh", "Rh", "Rh", "Rh", "Rh", "Rh", "Rh", "Rh", "Rh", "Rh", "Rh", "Si", "Si", "Si"], "cartesian_positions_angstrom": [[6.601, 1.84, -14.946], [1.317, 9.792, -14.861], [3.942, 5.799, -14.873], [1.279, 0.842, -14.546], [3.97, 8.778, -14.406], [6.596, 4.805, -14.447], [0.465, 3.303, -13.932], [5.804, 7.204, -13.834], [6.705, 9.79, -13.904], [1.295, 5.783, -13.83], [3.958, 1.758, -13.781], [3.144, 11.206, -13.645], [5.821, 0.029, -13.33], [0.432, 8.108, -13.201], [3.104, 4.096, -13.223], [0.509, 11.116, -13.088], [5.817, 2.979, -12.908], [3.158, 6.939, -12.836], [7.603, 1.388, -12.521], [4.978, 5.307, -12.339], [4.939, 9.456, -12.289], [2.342, 9.197, -12.253], [1.943, 1.641, -12.322], [7.454, 5.485, -12.291], [6.664, 7.884, -11.742], [1.31, 3.929, -11.736], [2.857, 11.868, -11.311], [5.022, 11.631, -11.234], [2.237, 6.167, -10.346], [5.865, 2.142, -10.257], [5.898, 9.728, -9.714], [6.113, 5.999, -9.844], [2.023, 9.908, -9.785], [1.912, 2.101, -9.706], [4.019, 6.017, -8.396], [0.228, 6.032, -8.47], [4.047, 2.07, -8.378], [7.792, 2.018, -8.403], [7.977, 9.996, -8.338], [3.943, 9.925, -8.145], [-0.071, 0.044, -7.048], [0.025, 4.039, -7.089], [0.024, 7.947, -7.051], [3.982, 12.044, -7.029], [4.027, 4.039, -7.032], [3.994, 7.92, -6.935], [5.968, 0.006, -5.711], [6.035, 4.025, -5.735], [6.036, 7.987, -5.714], [1.956, 12.022, -5.748], [2.012, 4.0, -5.74], [1.98, 7.99, -5.686], [6.003, 10.005, -4.164], [6.003, 2.001, -4.164], [6.003, 6.003, -4.164], [2.001, 10.005, -4.164], [2.001, 2.001, -4.164], [2.001, 6.003, -4.164], [8.004, 10.005, -2.616], [0.0, 2.001, -2.616], [0.0, 6.003, -2.616], [4.002, 10.005, -2.616], [4.002, 2.001, -2.616], [4.002, 6.003, -2.616], [0.0, 0.0, -1.308], [0.0, 4.002, -1.308], [0.0, 8.004, -1.308], [4.002, 12.006, -1.308], [4.002, 4.002, -1.308], [4.002, 8.004, -1.308], [6.003, 0.0, 0.0], [6.003, 4.002, 0.0], [6.003, 8.004, 0.0], [2.001, 12.006, 0.0], [2.001, 4.002, 0.0], [2.001, 8.004, 0.0], [6.003, 10.005, 1.549], [6.003, 2.001, 1.549], [6.003, 6.003, 1.549], [2.001, 10.005, 1.549], [2.001, 2.001, 1.549], [2.001, 6.003, 1.549], [8.004, 10.005, 3.098], [0.0, 2.001, 3.098], [0.0, 6.003, 3.098], [4.002, 10.005, 3.098], [4.002, 2.001, 3.098], [4.002, 6.003, 3.098], [0.0, 0.0, 4.406], [0.0, 4.002, 4.406], [0.0, 8.004, 4.406], [4.002, 12.006, 4.406], [4.002, 4.002, 4.406], [4.002, 8.004, 4.406], [6.002, 0.009, 5.69], [6.009, 4.028, 5.706], [5.999, 7.99, 5.718], [2.004, 12.009, 5.748], [1.995, 3.958, 5.711], [1.994, 7.985, 5.716], [5.868, 10.013, 7.23], [1.948, 5.958, 7.243], [6.158, 2.018, 7.223], [2.004, 9.976, 7.287], [5.988, 6.002, 7.304], [1.992, 2.003, 7.353], [7.905, 10.16, 8.687], [4.148, 1.886, 8.714], [3.937, 5.93, 8.811], [-0.006, 6.012, 8.877], [3.964, 9.819, 8.92], [0.0, 2.194, 8.971], [7.833, 8.155, 9.877], [4.18, 3.869, 9.97], [4.078, 11.918, 10.07], [7.941, 0.094, 10.125], [3.797, 7.774, 10.366], [0.151, 4.236, 10.579], [2.052, 0.212, 11.29], [1.629, 8.64, 11.326], [2.346, 3.591, 11.418], [6.013, 11.707, 11.469], [6.702, 7.802, 11.909], [5.354, 4.424, 12.032], [4.738, 6.777, 12.586], [7.084, 2.922, 12.686], [2.029, 10.393, 12.755], [2.092, 6.381, 12.751], [7.284, 5.707, 12.83], [6.196, 9.861, 12.872], [4.044, 9.051, 12.905], [1.85, 1.928, 12.9], [3.465, 0.284, 13.479], [3.367, 4.203, 13.447], [0.452, 8.24, 13.473], [5.759, 0.488, 13.599], [0.848, 4.089, 13.776], [5.194, 2.735, 14.103], [7.974, 10.565, 14.248], [7.914, 1.543, 14.477], [5.157, 5.736, 14.652], [2.427, 9.422, 14.801], [5.332, 10.575, 15.14], [1.729, 0.041, 15.078], [7.839, 6.589, 15.149], [4.432, 8.197, 15.163], [2.554, 2.53, 15.212], [7.018, 4.199, 15.303], [7.134, 8.885, 15.89], [1.697, 4.77, 15.965], [4.383, 0.847, 15.968], [1.687, 7.778, 16.218], [4.36, 3.904, 16.122], [7.055, 11.907, 16.165], [3.293, 10.234, 16.843], [5.915, 6.36, 16.853], [0.593, 2.212, 16.759], [0.832, 10.301, 16.834], [3.456, 6.268, 16.737], [6.148, 2.315, 16.79], [7.855, 4.615, 17.493], [2.51, 0.614, 17.41], [5.229, 8.641, 17.432], [7.851, 7.631, 17.88], [2.512, 3.617, 17.887], [5.191, 11.621, 17.873], [2.536, 8.515, 18.479], [5.169, 4.58, 18.448], [7.856, 0.559, 18.461], [1.695, 6.09, 18.507], [4.393, 2.166, 18.485], [7.058, 10.122, 18.48], [4.374, 6.884, 19.152], [7.076, 2.882, 19.136], [1.745, 10.878, 19.128], [7.016, 5.888, 19.451], [1.709, 1.866, 19.389], [4.395, 9.855, 19.436], [0.61, 8.285, 20.124], [3.273, 4.284, 20.11], [5.952, 0.276, 20.093], [6.159, 8.283, 20.11], [0.812, 4.301, 20.093], [3.489, 0.309, 20.066], [5.197, 2.642, 20.706], [7.874, 10.632, 20.709], [2.529, 6.612, 20.723], [5.179, 5.642, 21.156], [7.835, 1.614, 21.126], [2.526, 9.588, 21.1], [7.841, 6.543, 21.757], [2.506, 2.561, 21.72], [5.187, 10.538, 21.714], [7.025, 4.098, 21.762], [1.668, 0.13, 21.703], [4.389, 8.079, 21.77], [1.698, 4.864, 22.413], [4.368, 0.904, 22.353], [7.072, 8.88, 22.476], [4.359, 3.896, 22.72], [7.023, 11.828, 22.742], [1.715, 7.827, 22.738], [5.955, 6.277, 23.418], [0.582, 2.251, 23.371], [3.245, 10.292, 23.256], [3.486, 6.258, 23.363], [6.148, 2.284, 23.324], [0.796, 10.296, 23.351]]}}, {"contact_face": "(100)", "contact_strains_percent": [-4.4, -4.4], "area_angstrom2": 80.1, "formula": "Ga20In25P43Rh49Si48", "electron_barrier_eV": 0.9, "hole_barrier_eV": 0.83, "interface_energy_J_per_m2": 1.25, "rough_electron_barriers_at_the_semiconductors_upper_and_lower_faces_from_the_field_in_its_middle_eV": [0.72, 1.08], "k_mesh": [4, 4, 1], "largest_force_eV_per_angstrom": 0.048, "relaxation_settled": true, "thickest_mixed_layer_angstrom": 0.3, "contact_atoms": 97, "contact_atoms_over_3.6_angstrom_from_the_semiconductors": 70, "structure_from_the_learned_potential": {"lattice_angstrom": [[4.002, 8.004, 0.0], [-8.004, 4.002, 0.0], [2.356, 2.531, 41.82]], "species": ["Si", "Si", "Si", "Si", "Rh", "Rh", "Rh", "Rh", "Rh", "Rh", "Rh", "Rh", "Si", "Si", "Si", "Si", "Si", "Si", "Si", "Si", "Rh", "Rh", "Rh", "Rh", "P", "P", "Rh", "P", "In", "In", "In", "In", "In", "P", "P", "P", "P", "P", "Ga", "Ga", "Ga", "Ga", "Ga", "P", "P", "P", "P", "P", "In", "In", "In", "In", "In", "P", "P", "P", "P", "P", "Ga", "Ga", "Ga", "Ga", "Ga", "P", "P", "P", "P", "P", "In", "In", "In", "In", "In", "P", "P", "P", "P", "P", "Ga", "Ga", "Ga", "Ga", "Ga", "P", "P", "P", "P", "P", "In", "In", "In", "In", "In", "P", "P", "P", "P", "P", "Ga", "Ga", "Ga", "Ga", "Ga", "P", "P", "P", "P", "P", "In", "In", "In", "In", "In", "Rh", "Rh", "Rh", "Rh", "Si", "Si", "Si", "Si", "Si", "Si", "Si", "Si", "Rh", "Rh", "Rh", "Rh", "Rh", "Rh", "Rh", "Rh", "Si", "Si", "Si", "Si", "Si", "Si", "Si", "Si", "Rh", "Rh", "Rh", "Rh", "Rh", "Rh", "Rh", "Rh", "Si", "Si", "Si", "Si", "Si", "Si", "Si", "Si", "Rh", "Rh", "Rh", "Rh", "Rh", "Rh", "Rh", "Rh", "Si", "Si", "Si", "Si", "Si", "Si", "Si", "Si", "Rh", "Rh", "Rh", "Rh", "Rh", "Rh", "Rh", "Rh", "Si", "Si", "Si", "Si"], "cartesian_positions_angstrom": [[-7.366, 4.534, -15.423], [-3.339, 2.517, -15.402], [-1.376, 6.521, -15.395], [-5.354, 8.526, -15.324], [-3.814, 6.74, -15.176], [2.197, 8.736, -15.164], [-1.852, 10.772, -15.081], [0.127, 4.746, -15.048], [-3.783, 4.198, -13.771], [-1.817, 8.308, -13.768], [2.204, 6.279, -13.752], [0.238, 2.173, -13.752], [0.486, 8.149, -13.685], [-5.443, 5.974, -13.416], [-3.452, 10.129, -13.384], [-1.448, 4.052, -13.219], [-2.866, 6.21, -13.0], [1.17, 4.301, -12.913], [-0.771, 10.277, -12.802], [3.357, 8.256, -12.723], [-4.404, 8.021, -12.64], [-0.509, 6.24, -12.56], [-2.458, 1.955, -12.511], [-6.323, 3.979, -12.331], [1.507, 7.664, -11.552], [-2.263, 7.87, -11.404], [-0.321, 3.647, -11.236], [-5.918, 7.961, -10.824], [-2.064, 10.343, -10.1], [-6.104, 5.524, -10.028], [-1.791, 5.555, -9.939], [-2.171, 2.277, -9.866], [2.014, 6.104, -9.512], [-3.977, 5.891, -8.513], [-0.049, 1.975, -8.385], [-0.14, 10.036, -8.363], [-3.851, 10.065, -8.282], [-0.058, 6.049, -8.159], [-4.0, 4.021, -7.045], [-3.967, 7.926, -7.14], [0.005, 0.044, -6.974], [0.031, 3.962, -6.998], [-0.057, 8.073, -6.973], [-5.982, 4.02, -5.701], [2.056, 3.982, -5.752], [1.982, 8.014, -5.708], [-1.999, 3.986, -5.718], [-2.049, 8.004, -5.706], [-2.001, 10.005, -4.164], [-6.003, 6.003, -4.164], [2.001, 6.003, -4.164], [-2.001, 2.001, -4.164], [-2.001, 6.003, -4.164], [0.0, 10.005, -2.616], [-4.002, 6.003, -2.616], [-4.002, 10.005, -2.616], [0.0, 2.001, -2.616], [0.0, 6.003, -2.616], [-4.002, 4.002, -1.308], [-4.002, 8.004, -1.308], [0.0, 0.0, -1.308], [0.0, 4.002, -1.308], [0.0, 8.004, -1.308], [-6.003, 4.002, 0.0], [2.001, 4.002, 0.0], [2.001, 8.004, 0.0], [-2.001, 4.002, 0.0], [-2.001, 8.004, 0.0], [-2.001, 10.005, 1.549], [-6.003, 6.003, 1.549], [2.001, 6.003, 1.549], [-2.001, 2.001, 1.549], [-2.001, 6.003, 1.549], [0.0, 10.005, 3.098], [-4.002, 6.003, 3.098], [-4.002, 10.005, 3.098], [0.0, 2.001, 3.098], [0.0, 6.003, 3.098], [-4.002, 4.002, 4.406], [-4.002, 8.004, 4.406], [0.0, 0.0, 4.406], [0.0, 4.002, 4.406], [0.0, 8.004, 4.406], [-6.003, 3.982, 5.715], [2.0, 3.997, 5.709], [2.003, 8.001, 5.706], [-1.999, 4.01, 5.716], [-2.001, 7.998, 5.726], [-1.995, 2.001, 7.242], [-6.009, 5.992, 7.24], [1.998, 6.003, 7.248], [-2.006, 6.002, 7.283], [-2.006, 9.996, 7.283], [0.001, 1.988, 8.798], [-3.975, 2.01, 8.817], [-4.026, 9.971, 8.823], [0.015, 6.022, 8.819], [-4.034, 5.976, 8.821], [0.018, 3.993, 10.082], [-7.986, 3.991, 10.094], [-0.004, 8.036, 10.125], [-4.025, 7.955, 10.13], [-4.009, 3.991, 10.14], [-2.01, 7.997, 11.415], [-1.955, 4.085, 11.423], [-6.027, 3.879, 11.452], [2.032, 8.008, 11.464], [1.961, 3.984, 11.476], [-2.0, 2.051, 12.924], [-6.044, 5.929, 12.957], [-1.392, 6.067, 12.963], [-2.657, 9.894, 13.008], [2.035, 6.029, 13.092], [-0.077, 6.942, 15.084], [-4.097, 9.176, 15.099], [-2.099, 3.001, 15.285], [-6.077, 5.12, 15.367], [-4.46, 3.346, 15.441], [-2.482, 7.348, 15.44], [-0.426, 1.311, 15.519], [1.546, 5.274, 15.603], [-4.999, 7.12, 15.907], [0.908, 9.014, 15.988], [-3.056, 11.082, 16.04], [-1.041, 5.03, 16.042], [-1.482, 9.293, 16.322], [-3.448, 5.327, 16.383], [2.487, 7.316, 16.422], [0.514, 3.31, 16.466], [-1.454, 6.776, 17.72], [-5.429, 8.76, 17.748], [-3.512, 2.774, 17.764], [-7.502, 4.772, 17.814], [-5.154, 4.627, 17.948], [-1.173, 2.608, 18.004], [-3.099, 8.606, 18.005], [0.875, 6.611, 18.047], [-2.515, 4.83, 18.656], [-0.513, 8.822, 18.654], [-6.506, 6.834, 18.699], [-4.518, 10.821, 18.689], [-2.051, 10.601, 18.966], [-4.037, 6.61, 18.977], [1.947, 8.608, 19.001], [-0.042, 4.619, 18.986], [-2.073, 3.128, 20.321], [-0.072, 7.127, 20.33], [-6.059, 5.118, 20.329], [-4.063, 9.127, 20.33], [-4.406, 3.274, 20.577], [-2.406, 7.277, 20.597], [-0.394, 1.276, 20.584], [1.601, 5.278, 20.601], [0.982, 9.059, 21.265], [-1.021, 5.053, 21.263], [-3.012, 11.059, 21.262], [-5.018, 7.056, 21.259], [-3.498, 5.272, 21.557], [-1.489, 9.278, 21.553], [0.508, 3.273, 21.548], [2.508, 7.274, 21.562], [-3.462, 2.758, 22.9], [-1.466, 6.759, 22.894], [-7.469, 4.768, 22.892], [-5.468, 8.755, 22.899], [-5.13, 4.612, 23.17], [-3.125, 8.612, 23.181], [-1.124, 2.607, 23.173], [0.877, 6.607, 23.182], [-2.512, 4.826, 23.846], [-0.52, 8.834, 23.847], [-6.519, 6.828, 23.86], [-4.512, 10.829, 23.833], [-2.046, 10.617, 24.107], [-4.037, 6.615, 24.136], [1.973, 8.614, 24.144], [-0.048, 4.604, 24.121], [-2.07, 3.118, 25.5], [-0.058, 7.112, 25.459], [-6.059, 5.103, 25.472], [-4.06, 9.156, 25.485], [-4.41, 3.305, 25.724], [-2.41, 7.271, 25.762], [-0.394, 1.245, 25.745], [1.6, 5.287, 25.786]]}, "structure_relaxed_in_r2scan": {"lattice_angstrom": [[4.002, 8.004, 0.0], [-8.004, 4.002, 0.0], [2.373, 2.516, 41.788]], "species": ["Si", "Si", "Si", "Si", "Rh", "Rh", "Rh", "Rh", "Rh", "Rh", "Rh", "Rh", "Si", "Si", "Si", "Si", "Si", "Si", "Si", "Si", "Rh", "Rh", "Rh", "Rh", "P", "P", "Rh", "P", "In", "In", "In", "In", "In", "P", "P", "P", "P", "P", "Ga", "Ga", "Ga", "Ga", "Ga", "P", "P", "P", "P", "P", "In", "In", "In", "In", "In", "P", "P", "P", "P", "P", "Ga", "Ga", "Ga", "Ga", "Ga", "P", "P", "P", "P", "P", "In", "In", "In", "In", "In", "P", "P", "P", "P", "P", "Ga", "Ga", "Ga", "Ga", "Ga", "P", "P", "P", "P", "P", "In", "In", "In", "In", "In", "P", "P", "P", "P", "P", "Ga", "Ga", "Ga", "Ga", "Ga", "P", "P", "P", "P", "P", "In", "In", "In", "In", "In", "Rh", "Rh", "Rh", "Rh", "Si", "Si", "Si", "Si", "Si", "Si", "Si", "Si", "Rh", "Rh", "Rh", "Rh", "Rh", "Rh", "Rh", "Rh", "Si", "Si", "Si", "Si", "Si", "Si", "Si", "Si", "Rh", "Rh", "Rh", "Rh", "Rh", "Rh", "Rh", "Rh", "Si", "Si", "Si", "Si", "Si", "Si", "Si", "Si", "Rh", "Rh", "Rh", "Rh", "Rh", "Rh", "Rh", "Rh", "Si", "Si", "Si", "Si", "Si", "Si", "Si", "Si", "Rh", "Rh", "Rh", "Rh", "Rh", "Rh", "Rh", "Rh", "Si", "Si", "Si", "Si"], "cartesian_positions_angstrom": [[-7.354, 4.538, -15.415], [-3.326, 2.535, -15.39], [-1.382, 6.513, -15.39], [-5.365, 8.521, -15.33], [-3.81, 6.745, -15.162], [2.229, 8.764, -15.175], [-1.822, 10.796, -15.102], [0.126, 4.749, -15.07], [-3.798, 4.211, -13.761], [-1.872, 8.33, -13.787], [2.18, 6.286, -13.777], [0.254, 2.192, -13.764], [0.451, 8.164, -13.729], [-5.441, 5.987, -13.306], [-3.485, 10.163, -13.424], [-1.456, 4.067, -13.237], [-2.859, 6.225, -13.007], [1.158, 4.3, -12.918], [-0.803, 10.286, -12.78], [3.316, 8.278, -12.716], [-4.414, 8.04, -12.647], [-0.481, 6.286, -12.545], [-2.499, 1.947, -12.539], [-6.367, 3.996, -12.345], [1.485, 7.662, -11.55], [-2.192, 7.774, -11.38], [-0.365, 3.574, -11.266], [-5.972, 7.996, -10.82], [-2.075, 10.302, -10.148], [-6.059, 5.533, -10.049], [-1.77, 5.492, -9.916], [-2.177, 2.253, -9.854], [2.004, 6.132, -9.505], [-3.955, 5.878, -8.495], [-0.026, 1.968, -8.385], [-0.155, 10.029, -8.364], [-3.85, 10.057, -8.297], [-0.053, 6.047, -8.136], [-4.002, 4.009, -7.038], [-3.967, 7.919, -7.142], [0.007, 0.036, -6.988], [0.036, 3.948, -7.0], [-0.053, 8.072, -6.966], [-5.989, 4.018, -5.696], [2.058, 3.984, -5.746], [1.987, 8.015, -5.708], [-1.996, 3.985, -5.715], [-2.049, 8.007, -5.703], [-2.001, 10.005, -4.164], [-6.003, 6.003, -4.164], [2.001, 6.003, -4.164], [-2.001, 2.001, -4.164], [-2.001, 6.003, -4.164], [0.0, 10.005, -2.616], [-4.002, 6.003, -2.616], [-4.002, 10.005, -2.616], [0.0, 2.001, -2.616], [0.0, 6.003, -2.616], [-4.002, 4.002, -1.308], [-4.002, 8.004, -1.308], [0.0, 0.0, -1.308], [0.0, 4.002, -1.308], [0.0, 8.004, -1.308], [-6.003, 4.002, 0.0], [2.001, 4.002, 0.0], [2.001, 8.004, 0.0], [-2.001, 4.002, 0.0], [-2.001, 8.004, 0.0], [-2.001, 10.005, 1.549], [-6.003, 6.003, 1.549], [2.001, 6.003, 1.549], [-2.001, 2.001, 1.549], [-2.001, 6.003, 1.549], [0.0, 10.005, 3.098], [-4.002, 6.003, 3.098], [-4.002, 10.005, 3.098], [0.0, 2.001, 3.098], [0.0, 6.003, 3.098], [-4.002, 4.002, 4.406], [-4.002, 8.004, 4.406], [0.0, 0.0, 4.406], [0.0, 4.002, 4.406], [0.0, 8.004, 4.406], [-6.004, 3.983, 5.718], [1.999, 4.002, 5.708], [2.003, 8.002, 5.703], [-1.999, 4.016, 5.717], [-2.001, 8.004, 5.728], [-1.988, 2.001, 7.237], [-6.009, 5.996, 7.24], [2.003, 6.005, 7.251], [-1.998, 6.006, 7.288], [-2.006, 9.997, 7.294], [0.003, 1.986, 8.799], [-3.963, 2.013, 8.81], [-4.028, 9.981, 8.832], [0.022, 6.018, 8.823], [-4.033, 5.993, 8.815], [0.028, 3.987, 10.088], [-7.984, 3.996, 10.112], [0.013, 8.036, 10.125], [-4.039, 7.966, 10.144], [-4.013, 4.004, 10.121], [-2.003, 8.027, 11.395], [-1.964, 4.111, 11.398], [-6.01, 3.886, 11.447], [2.028, 8.017, 11.48], [1.956, 3.993, 11.498], [-2.052, 2.097, 12.917], [-6.033, 5.908, 12.99], [-1.372, 6.097, 12.923], [-2.678, 9.897, 13.012], [2.058, 6.043, 13.116], [-0.087, 6.884, 15.077], [-4.09, 9.163, 15.109], [-2.1, 2.978, 15.301], [-6.069, 5.114, 15.412], [-4.449, 3.353, 15.479], [-2.489, 7.33, 15.438], [-0.415, 1.31, 15.512], [1.553, 5.247, 15.622], [-4.978, 7.115, 15.946], [0.897, 8.996, 16.039], [-3.058, 11.077, 15.992], [-1.044, 4.994, 16.145], [-1.48, 9.286, 16.323], [-3.438, 5.307, 16.442], [2.474, 7.302, 16.415], [0.522, 3.284, 16.498], [-1.462, 6.805, 17.732], [-5.45, 8.791, 17.786], [-3.523, 2.784, 17.786], [-7.524, 4.78, 17.811], [-5.173, 4.624, 17.972], [-1.184, 2.612, 18.03], [-3.114, 8.623, 18.01], [0.868, 6.627, 18.069], [-2.522, 4.85, 18.72], [-0.535, 8.838, 18.708], [-6.517, 6.845, 18.741], [-4.531, 10.841, 18.721], [-2.07, 10.615, 18.978], [-4.044, 6.63, 18.981], [1.921, 8.621, 19.008], [-0.069, 4.636, 18.99], [-2.042, 3.101, 20.362], [-0.046, 7.104, 20.373], [-6.031, 5.096, 20.344], [-4.038, 9.11, 20.357], [-4.377, 3.274, 20.565], [-2.384, 7.283, 20.597], [-0.37, 1.276, 20.571], [1.624, 5.283, 20.593], [1.004, 9.052, 21.309], [-0.998, 5.043, 21.304], [-2.992, 11.055, 21.301], [-4.997, 7.048, 21.287], [-3.456, 5.275, 21.538], [-1.443, 9.285, 21.536], [0.559, 3.277, 21.52], [2.556, 7.281, 21.544], [-3.477, 2.8, 22.93], [-1.49, 6.793, 22.912], [-7.484, 4.805, 22.914], [-5.484, 8.787, 22.911], [-5.144, 4.62, 23.132], [-3.143, 8.621, 23.137], [-1.139, 2.616, 23.128], [0.859, 6.613, 23.131], [-2.52, 4.846, 23.864], [-0.528, 8.857, 23.851], [-6.53, 6.851, 23.872], [-4.521, 10.851, 23.84], [-2.073, 10.622, 24.076], [-4.072, 6.618, 24.094], [1.943, 8.621, 24.097], [-0.079, 4.608, 24.074], [-2.035, 3.102, 25.511], [-0.039, 7.099, 25.422], [-6.027, 5.088, 25.47], [-4.037, 9.141, 25.461], [-4.388, 3.293, 25.682], [-2.388, 7.275, 25.715], [-0.374, 1.246, 25.704], [1.622, 5.29, 25.736]]}}, {"contact_face": "(100)", "contact_strains_percent": [-4.4, -4.4], "area_angstrom2": 80.1, "formula": "Ga20In25P41Rh40Si40", "electron_barrier_eV": 0.78, "hole_barrier_eV": 0.95, "interface_energy_J_per_m2": 1.23, "k_mesh": [4, 4, 1], "largest_force_eV_per_angstrom": 0.078, "relaxation_settled": true, "thickest_mixed_layer_angstrom": 0.0, "contact_atoms": 80, "contact_atoms_over_3.6_angstrom_from_the_semiconductors": 55, "structure_from_the_learned_potential": {"lattice_angstrom": [[4.002, 8.004, 0.0], [-8.004, 4.002, 0.0], [1.052, -0.229, 38.81]], "species": ["Si", "Si", "Si", "Si", "Rh", "Rh", "Rh", "Rh", "Rh", "Rh", "Rh", "Rh", "Si", "Si", "Si", "Si", "Si", "Si", "Si", "Si", "Rh", "Rh", "Rh", "Rh", "P", "In", "In", "In", "In", "In", "P", "P", "P", "P", "P", "Ga", "Ga", "Ga", "Ga", "Ga", "P", "P", "P", "P", "P", "In", "In", "In", "In", "In", "P", "P", "P", "P", "P", "Ga", "Ga", "Ga", "Ga", "Ga", "P", "P", "P", "P", "P", "In", "In", "In", "In", "In", "P", "P", "P", "P", "P", "Ga", "Ga", "Ga", "Ga", "Ga", "P", "P", "P", "P", "P", "In", "In", "In", "In", "In", "P", "P", "P", "P", "P", "Ga", "Ga", "Ga", "Ga", "Ga", "P", "P", "P", "P", "P", "In", "In", "In", "In", "In", "Rh", "Rh", "Rh", "Rh", "Si", "Si", "Si", "Si", "Si", "Si", "Si", "Si", "Rh", "Rh", "Rh", "Rh", "Rh", "Rh", "Rh", "Rh", "Si", "Si", "Si", "Si", "Si", "Si", "Si", "Si", "Rh", "Rh", "Rh", "Rh", "Rh", "Rh", "Rh", "Rh", "Si", "Si", "Si", "Si", "Si", "Si", "Si", "Si", "Rh", "Rh", "Rh", "Rh", "Rh", "Rh", "Rh", "Rh", "Si", "Si", "Si", "Si"], "cartesian_positions_angstrom": [[-0.582, 8.903, -15.037], [-2.586, 4.898, -15.038], [1.366, 2.9, -15.029], [3.369, 6.887, -14.935], [1.584, 5.352, -14.781], [-2.356, 7.371, -14.755], [-4.373, 3.37, -14.723], [-0.401, 1.376, -14.686], [-4.886, 7.364, -13.451], [-2.878, 11.323, -13.377], [-0.902, 5.308, -13.352], [1.093, 9.317, -13.325], [-4.99, 5.054, -13.207], [-3.107, 8.981, -13.039], [0.833, 6.986, -12.966], [-1.053, 2.964, -12.855], [-2.901, 6.358, -12.566], [-0.866, 10.251, -12.53], [1.157, 4.302, -12.476], [3.139, 8.342, -12.396], [2.834, 5.98, -12.288], [-7.015, 5.915, -12.19], [-1.239, 7.942, -12.036], [-3.097, 4.005, -12.018], [-5.486, 3.968, -11.122], [-2.002, 5.975, -10.038], [-2.092, 2.634, -9.94], [-1.914, 9.45, -9.873], [2.055, 5.962, -9.861], [-6.094, 6.221, -9.743], [-0.005, 5.961, -8.398], [-3.982, 6.083, -8.357], [-3.922, 9.965, -8.341], [-0.146, 2.037, -8.323], [0.03, 9.975, -8.325], [-4.04, 4.012, -7.059], [-3.982, 8.02, -6.976], [0.004, -0.009, -7.045], [-0.019, 4.006, -6.99], [0.042, 7.987, -7.035], [-6.011, 4.016, -5.732], [1.997, 4.002, -5.71], [2.021, 7.98, -5.724], [-2.037, 4.018, -5.723], [-1.96, 7.998, -5.714], [-2.001, 10.005, -4.164], [-6.003, 6.003, -4.164], [2.001, 6.003, -4.164], [-2.001, 2.001, -4.164], [-2.001, 6.003, -4.164], [0.0, 10.005, -2.616], [-4.002, 6.003, -2.616], [-4.002, 10.005, -2.616], [0.0, 2.001, -2.616], [0.0, 6.003, -2.616], [-4.002, 4.002, -1.308], [-4.002, 8.004, -1.308], [0.0, 0.0, -1.308], [0.0, 4.002, -1.308], [0.0, 8.004, -1.308], [-6.003, 4.002, 0.0], [2.001, 4.002, 0.0], [2.001, 8.004, 0.0], [-2.001, 4.002, 0.0], [-2.001, 8.004, 0.0], [-2.001, 10.005, 1.549], [-6.003, 6.003, 1.549], [2.001, 6.003, 1.549], [-2.001, 2.001, 1.549], [-2.001, 6.003, 1.549], [0.0, 10.005, 3.098], [-4.002, 6.003, 3.098], [-4.002, 10.005, 3.098], [0.0, 2.001, 3.098], [0.0, 6.003, 3.098], [-4.002, 4.002, 4.406], [-4.002, 8.004, 4.406], [0.0, 0.0, 4.406], [0.0, 4.002, 4.406], [0.0, 8.004, 4.406], [-6.004, 4.011, 5.714], [2.004, 3.998, 5.722], [2.0, 7.985, 5.719], [-2.002, 3.995, 5.702], [-1.998, 8.0, 5.71], [-2.015, 1.995, 7.243], [-2.0, 5.992, 7.247], [-2.004, 10.009, 7.246], [-6.004, 6.005, 7.281], [2.009, 5.99, 7.287], [-4.011, 2.022, 8.799], [-0.015, 5.953, 8.815], [-0.03, 1.976, 8.811], [-3.984, 6.016, 8.818], [-3.973, 9.998, 8.837], [-0.017, 8.001, 10.045], [-4.003, 4.02, 10.122], [-7.994, 3.996, 10.132], [-0.026, 3.941, 10.143], [-3.983, 8.01, 10.148], [1.954, 7.912, 11.369], [-6.001, 7.912, 11.426], [-1.941, 7.962, 11.459], [-5.982, 4.128, 11.473], [-2.04, 3.999, 11.504], [1.388, 5.895, 12.846], [-1.833, 10.044, 12.887], [-1.99, 1.911, 12.927], [-5.456, 6.072, 13.16], [-1.886, 5.994, 13.182], [-3.769, 6.984, 15.052], [0.189, 5.2, 15.086], [-5.781, 3.043, 15.262], [-1.767, 1.164, 15.347], [-0.051, 2.813, 15.347], [-4.03, 4.657, 15.462], [1.971, 6.805, 15.49], [-2.064, 8.697, 15.5], [-5.788, 8.151, 15.838], [-7.784, 4.108, 15.983], [-3.774, 2.163, 16.054], [-1.766, 6.184, 16.048], [-6.047, 5.715, 16.224], [-4.044, 9.658, 16.357], [-2.011, 3.767, 16.391], [-0.029, 7.737, 16.432], [0.541, 3.74, 17.632], [-3.519, 5.729, 17.705], [2.508, 7.692, 17.766], [-1.515, 9.706, 17.788], [-1.324, 2.04, 17.902], [-5.352, 4.062, 17.908], [0.673, 6.051, 17.98], [-3.346, 8.056, 18.006], [-5.555, 6.691, 18.589], [-1.548, 4.671, 18.634], [-3.555, 10.68, 18.65], [0.44, 8.682, 18.685], [-3.335, 3.151, 18.927], [-7.325, 5.161, 18.898], [-1.34, 7.126, 18.955], [-5.334, 9.136, 18.952], [-3.853, 7.12, 20.293], [0.151, 5.111, 20.272], [-5.848, 3.138, 20.281], [-1.836, 1.134, 20.276], [-4.003, 4.785, 20.543], [0.003, 2.776, 20.541], [-2.001, 8.8, 20.536], [2.007, 6.795, 20.543], [-1.772, 6.17, 21.23], [-5.776, 8.176, 21.232], [-3.782, 2.178, 21.222], [-7.786, 4.175, 21.21], [-6.007, 5.69, 21.508], [-2.001, 3.693, 21.497], [-3.994, 9.711, 21.5], [0.013, 7.709, 21.488], [-3.493, 5.711, 22.847], [0.497, 3.716, 22.829], [-1.487, 9.728, 22.859], [2.523, 7.731, 22.853], [-5.361, 4.06, 23.137], [-1.32, 2.065, 23.161], [-3.323, 8.068, 23.103], [0.672, 6.066, 23.125]]}, "structure_relaxed_in_r2scan": {"lattice_angstrom": [[4.002, 8.004, 0.0], [-8.004, 4.002, 0.0], [1.061, -0.232, 38.819]], "species": ["Si", "Si", "Si", "Si", "Rh", "Rh", "Rh", "Rh", "Rh", "Rh", "Rh", "Rh", "Si", "Si", "Si", "Si", "Si", "Si", "Si", "Si", "Rh", "Rh", "Rh", "Rh", "P", "In", "In", "In", "In", "In", "P", "P", "P", "P", "P", "Ga", "Ga", "Ga", "Ga", "Ga", "P", "P", "P", "P", "P", "In", "In", "In", "In", "In", "P", "P", "P", "P", "P", "Ga", "Ga", "Ga", "Ga", "Ga", "P", "P", "P", "P", "P", "In", "In", "In", "In", "In", "P", "P", "P", "P", "P", "Ga", "Ga", "Ga", "Ga", "Ga", "P", "P", "P", "P", "P", "In", "In", "In", "In", "In", "P", "P", "P", "P", "P", "Ga", "Ga", "Ga", "Ga", "Ga", "P", "P", "P", "P", "P", "In", "In", "In", "In", "In", "Rh", "Rh", "Rh", "Rh", "Si", "Si", "Si", "Si", "Si", "Si", "Si", "Si", "Rh", "Rh", "Rh", "Rh", "Rh", "Rh", "Rh", "Rh", "Si", "Si", "Si", "Si", "Si", "Si", "Si", "Si", "Rh", "Rh", "Rh", "Rh", "Rh", "Rh", "Rh", "Rh", "Si", "Si", "Si", "Si", "Si", "Si", "Si", "Si", "Rh", "Rh", "Rh", "Rh", "Rh", "Rh", "Rh", "Rh", "Si", "Si", "Si", "Si"], "cartesian_positions_angstrom": [[-0.595, 8.902, -15.061], [-2.593, 4.879, -15.033], [1.341, 2.882, -15.003], [3.36, 6.895, -14.979], [1.581, 5.35, -14.766], [-2.36, 7.35, -14.772], [-4.381, 3.34, -14.745], [-0.423, 1.366, -14.686], [-4.874, 7.396, -13.476], [-2.911, 11.321, -13.408], [-0.878, 5.322, -13.356], [1.068, 9.342, -13.31], [-4.976, 5.059, -13.23], [-3.11, 9.004, -13.062], [0.84, 7.021, -12.983], [-1.058, 2.962, -12.807], [-2.894, 6.368, -12.6], [-0.893, 10.288, -12.503], [1.174, 4.29, -12.45], [3.147, 8.365, -12.413], [2.819, 5.992, -12.272], [-6.989, 5.915, -12.215], [-1.256, 7.942, -12.029], [-3.059, 4.072, -11.981], [-5.393, 3.998, -11.086], [-1.991, 5.975, -10.061], [-2.064, 2.646, -9.942], [-1.91, 9.45, -9.876], [2.064, 5.963, -9.842], [-6.13, 6.205, -9.752], [-0.018, 5.966, -8.392], [-3.987, 6.087, -8.381], [-3.91, 9.967, -8.324], [-0.149, 2.02, -8.289], [0.042, 9.973, -8.328], [-4.046, 4.021, -7.082], [-3.984, 8.007, -6.98], [0.002, -0.012, -7.027], [-0.026, 4.002, -6.987], [0.034, 7.986, -7.039], [-6.008, 4.015, -5.727], [1.994, 4.003, -5.708], [2.013, 7.977, -5.716], [-2.047, 4.018, -5.724], [-1.968, 7.999, -5.71], [-2.001, 10.005, -4.164], [-6.003, 6.003, -4.164], [2.001, 6.003, -4.164], [-2.001, 2.001, -4.164], [-2.001, 6.003, -4.164], [0.0, 10.005, -2.616], [-4.002, 6.003, -2.616], [-4.002, 10.005, -2.616], [0.0, 2.001, -2.616], [0.0, 6.003, -2.616], [-4.002, 4.002, -1.308], [-4.002, 8.004, -1.308], [0.0, 0.0, -1.308], [0.0, 4.002, -1.308], [0.0, 8.004, -1.308], [-6.003, 4.002, 0.0], [2.001, 4.002, 0.0], [2.001, 8.004, 0.0], [-2.001, 4.002, 0.0], [-2.001, 8.004, 0.0], [-2.001, 10.005, 1.549], [-6.003, 6.003, 1.549], [2.001, 6.003, 1.549], [-2.001, 2.001, 1.549], [-2.001, 6.003, 1.549], [0.0, 10.005, 3.098], [-4.002, 6.003, 3.098], [-4.002, 10.005, 3.098], [0.0, 2.001, 3.098], [0.0, 6.003, 3.098], [-4.002, 4.002, 4.406], [-4.002, 8.004, 4.406], [0.0, 0.0, 4.406], [0.0, 4.002, 4.406], [0.0, 8.004, 4.406], [-6.006, 4.016, 5.713], [2.003, 4.0, 5.722], [1.998, 7.988, 5.718], [-2.004, 4.002, 5.698], [-2.0, 8.001, 5.709], [-2.019, 2.002, 7.241], [-2.005, 5.993, 7.255], [-2.009, 10.011, 7.245], [-6.004, 6.008, 7.291], [2.002, 5.993, 7.292], [-4.017, 2.037, 8.788], [-0.02, 5.961, 8.818], [-0.039, 1.989, 8.806], [-3.987, 6.016, 8.827], [-3.978, 10.008, 8.832], [-0.027, 8.019, 10.034], [-4.011, 4.018, 10.139], [-8.006, 4.01, 10.125], [-0.045, 3.95, 10.155], [-3.988, 8.018, 10.155], [1.94, 7.93, 11.356], [-6.012, 7.932, 11.429], [-1.946, 7.977, 11.446], [-6.005, 4.159, 11.47], [-2.049, 4.019, 11.516], [1.319, 5.92, 12.816], [-1.863, 10.07, 12.867], [-1.943, 1.913, 12.934], [-5.434, 6.1, 13.176], [-1.868, 6.024, 13.191], [-3.752, 6.964, 15.08], [0.219, 5.212, 15.097], [-5.768, 2.999, 15.266], [-1.746, 1.159, 15.359], [-0.048, 2.834, 15.335], [-4.029, 4.635, 15.453], [1.99, 6.81, 15.465], [-2.05, 8.678, 15.478], [-5.776, 8.15, 15.869], [-7.757, 4.093, 15.991], [-3.753, 2.154, 16.079], [-1.746, 6.172, 16.064], [-6.033, 5.716, 16.188], [-4.023, 9.654, 16.37], [-2.002, 3.749, 16.4], [-0.012, 7.734, 16.446], [0.53, 3.721, 17.637], [-3.538, 5.692, 17.709], [2.508, 7.682, 17.756], [-1.52, 9.687, 17.795], [-1.317, 2.031, 17.924], [-5.357, 4.053, 17.918], [0.679, 6.032, 17.975], [-3.344, 8.025, 17.982], [-5.562, 6.675, 18.586], [-1.555, 4.654, 18.652], [-3.56, 10.665, 18.673], [0.437, 8.66, 18.719], [-3.342, 3.131, 18.933], [-7.325, 5.143, 18.904], [-1.349, 7.107, 18.941], [-5.336, 9.116, 18.938], [-3.824, 7.127, 20.297], [0.171, 5.123, 20.279], [-5.83, 3.158, 20.297], [-1.813, 1.149, 20.287], [-4.005, 4.797, 20.536], [0.002, 2.79, 20.537], [-1.993, 8.815, 20.523], [2.012, 6.807, 20.525], [-1.759, 6.174, 21.245], [-5.76, 8.179, 21.233], [-3.767, 2.185, 21.226], [-7.773, 4.188, 21.229], [-6.004, 5.72, 21.505], [-1.996, 3.72, 21.499], [-3.996, 9.727, 21.488], [0.018, 7.728, 21.472], [-3.495, 5.693, 22.872], [0.503, 3.709, 22.844], [-1.5, 9.704, 22.845], [2.511, 7.714, 22.851], [-5.365, 4.047, 23.129], [-1.319, 2.053, 23.161], [-3.327, 8.052, 23.075], [0.682, 6.056, 23.118]]}}], "notes_on_the_results": {"notes": ["in cell 1 the two interfaces together are rich in the semiconductor's anions, as the search could choose among a face's endings and add atoms; a real contact with fewer to draw on could have another barrier", "the search could add or remove atoms at the chemical potentials given, as if from a reservoir, and the interface energy includes what that gained; had the two crystals been their only source, with pure elements left over or the alloy's proportions shifted, the same cells would give 1.55 J/m², or less if those elements reacted in turn", "along (001) this ordered alloy is a stack of pure planes, and the search tried only three of each face's four endings, so which parent compound's layer meets the contact, and a surplus of up to a plane, may come from that limit or from only a slight preference"]}, "run_times": ["structure search with the learned potential PET-MAD, 4 runs (166 to 208 atoms): 658 to 1,254 s each on 16 vCPUs (AMD EPYC, Intel Xeon).", "r²SCAN relaxation in our DFT code, 4 runs (166 to 208 atoms): 143 to 798 s each on 16 vCPUs (AMD EPYC, Intel Xeon).", "r²SCAN single point in our DFT code (191 atoms): 938 s on 16 vCPUs (AMD EPYC).", "r²SCAN single point in our DFT code, 2 runs (166 to 208 atoms): 213 to 295 s each on 16 vCPUs (AMD EPYC).", "r²SCAN single point in our DFT code (185 atoms): 180 s on 60 vCPUs (AMD EPYC)."]}